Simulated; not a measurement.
{"formula": "CuZnGaF6", "space_group": "P-31c", "property": "band gap", "method": {"name": "HSE06, without phonons or spin–orbit coupling, but for the values that name the coupling", "program": "dft", "known_error": "In our tests on 80 compounds of Cu or Ag, HSE06 missed the measured gap by 0.35 eV on average, and was usually too narrow."}, "notes": ["The change that spin–orbit coupling makes to the gap is from HSE06 made self-consistent with it.", "The remaining notes are on the crystal's structure and ground state.", "r²SCAN puts Cu's and Ag's filled d levels too high, so such a compound's gap is typically 1 to 2 eV too narrow, and can close."], "structure": {"cell": {"a": 5.198, "c": 9.182}, "sites": [["Cu", "2b", 0, 0, 0], ["Zn", "2c", "1/3", "2/3", 0.25], ["Ga", "2d", "2/3", "1/3", 0.25], ["F", "12i", 0.0193, 0.3691, 0.6363]], "relaxed_in": "r²SCAN", "starting_structure": "a calculated one from the Alexandria database"}, "values": {"band_gap_eV": 2.02, "gap_type": "direct", "valence_top_at": "Γ", "conduction_bottom_at": "Γ", "least_direct_gap_eV": 2.02, "band_gap_with_spin_orbit_eV": 1.98, "least_direct_gap_with_spin_orbit_eV": 1.98}, "ground_state": {"method": "r²SCAN", "program": "dft", "energy_above_hull_meV_per_atom": 118, "band_gap_eV": 0.0, "magnetic_order": "none"}, "notes_on_the_results": {"notes": ["The structure was relaxed as a metal's, since r²SCAN leaves it no gap."]}, "run_times": {"this_property": ["HSE06 single point with band energies (18 atoms, 75 k-points, bands at 6 k-points): 38 s on 16 vCPUs (AMD EPYC).", "r²SCAN+SOC single point with band energies (18 atoms, 196 k-points, with a search for the band edges over many further k-points): 31 s on 16 vCPUs (AMD EPYC).", "HSE06+SOC single point with band energies (18 atoms, 75 k-points, bands at 1 k-point): 2.0 min on 32 vCPUs (AMD EPYC).", "Together these used 82 vCPU-minutes."]}}